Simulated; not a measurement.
{"material": "amorphous Al₃₉Si₃₁Hf₂₁Zr₉ oxynitride with 44% N", "nominal_atomic_percent": {"Al": 15.73, "Hf": 8.47, "N": 26.25, "O": 33.41, "Si": 12.5, "Zr": 3.63}, "how_its_cells_were_made": "The learned potential PET-MAD-S 1.6 cooled 6 melts of about 99 atoms (starting temperature 3900 to 4400 K) at 85 to 97 K/ps, with its pressure corrected to DFT's, to 45% of their starting temperature, and then to 300 K in a few ps. VASP, in r²SCAN+rVV10 without spin, then relaxed each glass's atoms and volume at 0 K. Springs kept the hot anions from pairing. So fast a quench leaves more disorder than a real glass has, and the composition may really crystallise or unmix.", "cell": "Number 6 of 6. One cell's values scatter about the glass's.", "atoms_in_the_cell": {"Al": 16, "Hf": 8, "N": 26, "O": 33, "Si": 12, "Zr": 4}, "structure": {"method": "A learned potential's quench, last relaxed in r²SCAN+rVV10 by our DFT code.", "cubic_cell_side_angstrom": 10.55, "positions_angstrom": {"Al": [[9.97, 7.8, 1.29], [4.02, 5.78, 7.21], [2.78, 1.38, 4.88], [4.11, 2.37, 2.51], [4.67, 3.44, 5.77], [7.15, 4.25, 6.4], [9.28, 2.67, 2.58], [5.02, 10.42, 0.84], [1.14, 7.46, 9.06], [0.66, 0.63, 6.09], [0.21, 0.0, 9.33], [8.28, 1.73, 5.03], [3.44, 5.85, 10.37], [8.25, 6.69, 2.75], [3.03, 5.87, 4.57], [0.56, 6.18, 3.58]], "Hf": [[9.8, 6.7, 6.87], [9.59, 9.51, 4.23], [6.8, 4.0, 0.73], [0.3, 3.82, 5.1], [10.42, 5.19, 0.27], [6.67, 5.94, 8.86], [5.59, 9.04, 8.0], [2.12, 9.14, 3.07]], "N": [[10.37, 5.92, 5.24], [7.07, 0.01, 7.54], [6.68, 0.74, 4.81], [2.49, 0.5, 6.5], [3.06, 4.77, 8.57], [4.85, 1.79, 6.99], [3.29, 10.54, 3.89], [2.55, 2.65, 1.54], [0.14, 3.45, 1.67], [0.75, 3.3, 9.64], [0.95, 9.46, 4.94], [9.95, 6.19, 2.2], [3.47, 9.33, 0.85], [9.35, 0.41, 5.87], [1.71, 4.67, 3.68], [9.09, 3.19, 4.32], [0.18, 0.93, 0.38], [8.34, 10.14, 0.56], [3.7, 9.74, 8.39], [5.58, 4.47, 7.34], [1.87, 5.3, 0.79], [2.91, 7.34, 9.42], [5.34, 4.98, 10.04], [5.98, 8.98, 1.61], [0.47, 3.62, 7.16], [0.06, 9.25, 2.19]], "O": [[9.39, 0.82, 2.9], [4.12, 8.32, 3.2], [1.36, 9.32, 9.58], [4.94, 9.33, 6.02], [8.07, 2.61, 1.32], [5.86, 10.41, 9.85], [9.26, 10.0, 8.62], [5.31, 7.06, 7.78], [1.96, 7.23, 3.71], [3.25, 1.8, 9.04], [8.75, 8.45, 6.53], [3.95, 2.57, 4.32], [3.24, 6.99, 6.05], [0.86, 8.0, 7.36], [8.1, 5.5, 7.23], [5.1, 1.0, 2.12], [8.87, 2.31, 8.75], [4.37, 6.63, 1.14], [6.19, 4.1, 4.82], [7.04, 5.42, 2.63], [5.3, 3.72, 2.28], [0.48, 5.75, 8.6], [3.38, 4.61, 5.89], [6.89, 8.03, 9.58], [8.14, 5.13, 10.24], [4.58, 5.82, 3.79], [10.41, 7.29, 10.27], [8.18, 7.61, 1.21], [7.43, 2.49, 6.5], [8.37, 8.01, 3.87], [1.1, 1.91, 4.87], [6.27, 2.5, 9.96], [0.5, 1.1, 7.97]], "Si": [[1.75, 4.15, 2.06], [5.73, 4.83, 3.41], [1.44, 4.38, 8.4], [4.53, 8.09, 1.65], [10.39, 2.57, 8.34], [8.64, 9.97, 7.11], [1.05, 2.39, 0.61], [2.97, 8.97, 9.79], [3.53, 0.84, 7.77], [9.75, 0.03, 1.46], [7.28, 8.77, 0.52], [6.35, 1.15, 6.44]], "Zr": [[7.62, 0.97, 9.64], [4.67, 3.34, 8.86], [5.23, 9.96, 4.01], [2.51, 8.85, 6.32]]}}, "density": {"method": "The volume that VASP's r²SCAN+rVV10 gave after the learned potential's quench.", "known_error": "It was 4% from the measured density (root mean square) in 45 oxide glasses and dense films.", "g_per_cm3": 4.88}, "thermal_conductivity": {"method": "Calculated by the harmonic theory of Allen and Feldman, in r²SCAN+rVV10 without spin, by our plane-wave PAW DFT code. That relaxed the cell's atoms again at its volume, to 0.003 eV/Å, and found its force constants by perturbation theory, at 500 eV and Γ. They were interpolated to 4×4×4 wavevectors, with the long-ranged forces of the Born charges. A mode's diffusivity sums its couplings to the others by the heat flux, and we gave that sum's delta function a Gaussian's standard deviation of 1.5 meV, which is four spacings of the lower half of the modes. The modes have Bose–Einstein statistics, and the structure is frozen at every temperature. Anharmonicity, the long free paths of sound waves, any electrons' heat and a film's interfaces are left out.", "known_error": "It usually reads low, and it failed its check on films. For about 55 bulk oxide glasses at room temperature, it gave a median 0.8 of the measured value, and 0.65 to 1.1 for eight in ten. About a quarter of those were measured as diffusivities, which we multiplied by our own heat capacities. For 19 oxide and nitride films the median was 0.8 too, but that range was 0.5 to 1.6, and it predicted the changes between one laboratory's films no better than assuming none. In–Zn and In–Ga–Zn oxides read 0.45 to 0.75, and no oxide of Hf or Zr could be checked. Other temperatures are nearly unchecked, and the cold values can be much lower still, as Si₃N₄'s was at 100 K.", "at_300_k_w_per_m_k": 0.923, "along_x_y_and_z_at_300_k_w_per_m_k": [0.928, 0.949, 0.89], "by_temperature_w_per_m_k": {"100 K": 0.375, "150 K": 0.57, "200 K": 0.722, "250 K": 0.837, "300 K": 0.923, "400 K": 1.04, "500 K": 1.1, "600 K": 1.14}}, "dielectric_response": {"method": "Perturbation theory in r²SCAN+rVV10 by our DFT code, on a shifted 2×2×2 mesh, with the ions' part from the harmonic modes at Γ. One soft mode can dominate that part in a cell.", "known_error": "These weren't themselves checked against measurements. In 356 oxide cells both constants were a median 2% above those of a method in VASP, whose static constant erred by about 25% against measured oxides. That one was 1.6 to 1.8 times too high for five of nine films with much La or Zr, and only 0.4 to 0.6 of the four highest measured constants, those of Nb₂O₅, SrTa₂O₆, LaLuO₃ and a bismuth borate.", "electronic_dielectric_constant": 4.1, "static_dielectric_constant": 16.5, "mean_born_charges_e": {"Al": 2.86, "Hf": 4.45, "N": -2.56, "O": -2.19, "Si": 3.2, "Zr": 4.78}}, "run_times": ["r²SCAN+rVV10 relaxation, perturbation theory with a field and Allen–Feldman sums in our DFT code (99 atoms): 601 s on 16 vCPUs (AMD EPYC)."]}